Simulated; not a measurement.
{"formula": "La5Co2Sb", "space_group": "I4/mcm", "property": "Bader charges", "method": {"name": "r²SCAN, with Bader's analysis of the density", "program": "our DFT code", "known_error": "In our tests on over 100 crystals, our DFT code's and VASP's mean charges of an element differed by 0.01 e in the median, and by about 0.3 e at most, in perchlorates, where our DFT code's match a calculation with all the electrons."}, "notes": ["Sites are numbered by element in the order of the structure's list, and are given only where an element's atoms differ by 0.05 e or more.", "A Bader charge is not an oxidation state: in a salt it's usually smaller, and in an alloy it also counts how the atoms share the space.", "Our own script averages the atoms' charges, and gives any maximum of the density on a bond between two like atoms of a non-metal or metalloid to those atoms.", "Electrons between the atoms, as in an electride, count as an atom's unless the density has a maximum there.", "The values leave out spin–orbit coupling.", "The remaining notes are on the crystal's structure and ground state.", "r²SCAN puts the magnetic metals Cr, Fe and Co too low in energy beside many of their compounds, so one that has been made can seem unstable, most of all where that element is among its competing phases.", "r²SCAN can give a metal moments that are too large, or that the real one lacks, and can choose the wrong order."], "caution": "The crystal's structure or ground state is in some doubt; see the notes after the results.", "values": {"mean_charges_e": {"La": 0.99, "Co": -1.59, "Sb": -1.8}, "charges_of_unlike_sites_e": {"La1": 0.96, "La2": 1.0}, "mean_basin_volumes_Å3": {"La": 27.0, "Co": 26.0, "Sb": 41.8}}, "structure": {"cell": {"a": 8.123, "c": 13.862}, "sites": [["La", "4c", 0, 0, 0], ["La", "16l", 0.1591, 0.6591, 0.1318], ["Co", "8h", 0.3568, 0.8568, 0], ["Sb", "4a", 0, 0, 0.25]], "relaxed_in": "r²SCAN", "starting_structure": "a calculated one, made by putting other elements into a structure from the Materials Project or the Crystallography Open Database and relaxing it with the learned potential PET-OMat"}, "ground_state": {"method": "r²SCAN", "program": "our DFT code", "energy_above_hull_meV_per_atom": 78, "magnetic_order": "antiferromagnetic"}, "notes_on_the_results": {"notes": ["The remaining notes are on the crystal's structure and ground state.", "In its magnetic order, a distortion strains the crystal by up to 0.2% and shifts atoms by up to 0.04 Å, which is averaged out in the structure that is given."]}, "run_times": {"this_property": ["Our DFT code, r²SCAN single point with Bader charges (32 atoms, 108 k-points, spin-polarised): 3.2 min on 16 vCPUs (AMD EPYC)."]}}